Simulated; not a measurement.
{"formula": "CaBiO3", "space_group": "P2_1/c", "property": "Bader charges", "method": {"name": "r²SCAN, with Bader's analysis of the density", "program": "our DFT code", "known_error": "In our tests on over 100 crystals, our DFT code's and VASP's mean charges of an element differed by 0.01 e in the median, and by about 0.3 e at most, in perchlorates, where our DFT code's match a calculation with all the electrons."}, "notes": ["Sites are numbered by element in the order of the structure's list, and are given only where an element's atoms differ by 0.05 e or more.", "A Bader charge is not an oxidation state: in a salt it's usually smaller, and in an alloy it also counts how the atoms share the space.", "Our own script averages the atoms' charges, and gives any maximum of the density on a bond between two like atoms of a non-metal or metalloid to those atoms.", "The values leave out spin–orbit coupling.", "The remaining notes are on the crystal's structure and ground state.", "With spin–orbit coupling a gap in r²SCAN is usually too narrow, so it needn't be nearer the real one than the gap without."], "values": {"mean_charges_e": {"Ca": 1.61, "Bi": 2.25, "O": -1.29}, "charges_of_unlike_sites_e": {"Bi1": 1.97, "Bi2": 2.54}, "mean_basin_volumes_Å3": {"Ca": 12.2, "Bi": 15.0, "O": 14.9}}, "structure": {"cell": {"a": 5.744, "b": 6.014, "c": 10.081, "beta": 124.41}, "sites": [["Ca", "4e", 0.228, 0.0566, 0.7445], ["Bi", "2a", 0, 0, 0], ["Bi", "2d", 0.5, 0, 0.5], ["O", "4e", 0.1395, 0.1807, 0.4393], ["O", "4e", 0.2458, 0.7087, 0.4213], ["O", "4e", 0.3971, 0.0692, 0.265]], "relaxed_in": "r²SCAN", "starting_structure": "a calculated one from the Open Quantum Materials Database"}, "ground_state": {"method": "r²SCAN", "program": "our DFT code", "energy_above_hull_meV_per_atom": 20, "magnetic_order": "none"}, "notes_on_the_results": {"notes": ["The remaining notes are on the crystal's structure and ground state.", "The crystal's relaxation began in space group P2_1 with 20 atoms in the primitive cell, and ended within 0.03 Å of the higher symmetry of space group P2_1/c.", "The crystal lies 20 meV per atom above another structure of this formula, one from OQMD in space group R3.", "At its size, the gap in r²SCAN is typically 20 to 40% too narrow, by our tests, and can be under half the real one."]}, "run_times": {"this_property": ["Our DFT code, r²SCAN single point with Bader charges (20 atoms, 140 k-points): 16 s on 16 vCPUs (AMD EPYC)."]}}